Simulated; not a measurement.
{"formula": "K(NH3)2NH2", "space_group": "C222_1", "property": "Seebeck coefficient against doping and temperature", "of": {"carriers": "holes"}, "method": {"name": "Boltzmann equation at a constant relaxation time, on HSE06's bands with spin–orbit coupling, as our own script fitted them to its levels and r²SCAN's", "program": "The DFT code and BoltzTraP2 26.3.1", "known_error": "In our only tests with gaps over 1 eV in r²SCAN, on three oxides and TiCoSb, whose gaps reach 2.2 eV, it fell short of all 14 measured coefficients, typically by a third."}, "notes": ["BoltzTraP2 interpolated the bands from 116 k-points that symmetry leaves distinct, and misses further points near the edges by about 1 meV.", "Each mass is that of one parabolic band with as many holes and the same conductivity or Seebeck coefficient.", "The values without an axis are for grains of all orientations side by side.", "While one sign of carrier conducts, the coefficient depends on how the relaxation time changes with energy, and not on its length. The second set of values has scattering in proportion to the density of states, which in doped crystals missed measurements by more, nearly always falling short, and sometimes had the wrong sign.", "Doping only moves the Fermi level in the static crystal's bands, which is crude at 10²¹ per cm³. Phonon drag and polarons are left out, and whether the crystal can be so doped or so heated isn't calculated.", "The remaining notes are on the crystal's structure and ground state.", "The gap in r²SCAN+rVV10 is typically 20 to 30% too narrow, by our tests."], "caution": "Some of these results are doubtful; see the notes after them.", "values": {"net_doping_per_cm3": [1e+18, 1e+19, 1e+20, 1e+21], "seebeck_coefficient_microvolt_per_K": {"300 K": [755, 557, 358, 161], "600 K": [807, 609, 410, 211], "900 K": [832, 633, 435, 235]}, "seebeck_coefficient_with_scattering_by_density_of_states_microvolt_per_K": {"300 K": [719, 521, 323, 132], "600 K": [794, 596, 398, 204], "900 K": [840, 642, 444, 248]}, "seebeck_coefficient_by_axis_microvolt_per_K": {"a": {"300 K": [772, 574, 378, 202], "600 K": [877, 678, 480, 286], "900 K": [896, 698, 500, 300]}, "b": {"300 K": [748, 550, 351, 151], "600 K": [792, 594, 395, 194], "900 K": [817, 618, 420, 219]}, "c": {"300 K": [772, 573, 376, 183], "600 K": [827, 629, 430, 231], "900 K": [845, 646, 448, 247]}}, "conductivity_over_relaxation_time_1e18_per_ohm_m_s": {"300 K": [0.0058, 0.058, 0.58, 5.3], "600 K": [0.0038, 0.038, 0.38, 3.5], "900 K": [0.0028, 0.028, 0.28, 2.6]}, "conductivity_over_relaxation_time_by_axis_1e18_per_ohm_m_s": {"a": {"300 K": [0.00064, 0.0064, 0.063, 0.58], "600 K": [0.00062, 0.0062, 0.062, 0.62], "900 K": [0.00064, 0.0064, 0.064, 0.64]}, "b": {"300 K": [0.012, 0.12, 1.2, 11], "600 K": [0.0074, 0.074, 0.73, 6.6], "900 K": [0.0051, 0.051, 0.5, 4.6]}, "c": {"300 K": [0.0044, 0.044, 0.44, 4.2], "600 K": [0.0034, 0.034, 0.34, 3.2], "900 K": [0.0027, 0.027, 0.27, 2.6]}}, "fermi_level_below_the_valence_band_top_eV": {"300 K": [-0.17, -0.11, -0.05, 0.02], "600 K": [-0.4, -0.28, -0.16, -0.03], "900 K": [-0.64, -0.46, -0.28, -0.09]}, "conductivity_mass_in_electron_masses": {"300 K": [4.8, 4.8, 4.9, 5.3], "600 K": [7.4, 7.4, 7.5, 8.1], "900 K": [10, 10, 10, 11]}, "seebeck_mass_in_electron_masses": {"300 K": [7.6, 7.6, 7.5, 6.8], "600 K": [5.7, 5.7, 5.6, 5.3], "900 K": [4.6, 4.6, 4.6, 4.3]}, "highest_power_factor_over_relaxation_time_1e10_W_per_m_K2_s": {"300 K": 14, "600 K": 16, "900 K": 15}, "doping_at_that_power_factor_per_cm3": {"300 K": 8e+20, "600 K": 1e+21, "900 K": 1e+21}, "seebeck_coefficient_at_that_power_factor_microvolt_per_K": {"300 K": 184, "600 K": 211, "900 K": 235}, "gap_of_these_bands_eV": 4.01}, "structure": {"cell": {"a": 6.699, "b": 9.759, "c": 6.514}, "sites": [["K", "4b", 0, 0.0619, 0.25], ["N", "4a", 0.6783, 0, 0], ["N", "8c", 0.2307, 0.1799, 0.912], ["H", "8c", 0.0818, 0.4968, 0.8783], ["H", "8c", 0.1314, 0.3426, 0.4695], ["H", "8c", 0.2072, 0.2829, 0.9378], ["H", "8c", 0.2438, 0.1649, 0.7574]], "relaxed_in": "r²SCAN+rVV10", "starting_structure": "a calculated one from the Materials Project"}, "ground_state": {"method": "r²SCAN+rVV10", "program": "dft", "energy_above_hull_meV_per_atom": 0, "magnetic_order": "none"}, "notes_on_the_results": {"notes": ["The bands are r²SCAN's, corrected by a fit to HSE06's own levels at 48 k-points. Near the edges the fit misses a point that is left out of it by about 1 meV, on average.", "The bands have a gap of 4.01 eV, against a gap of 3.08 eV in r²SCAN with spin–orbit coupling.", "Within 0.3 eV of their top, the valence bands have maxima at a point near k = (0.5, 0, 0) (2 valleys) and at the zone-boundary point k = (0, 0, 0.5) (one valley, 0.08 eV lower). Here k is in the reciprocal axes of the conventional cell. Valleys with a barrier of under 15 meV between them count as one.", "The highest power factor is sought among the dopings of 10¹⁷ to 10²¹ per cm³ that give the coefficient the carriers' own sign, and leave the Fermi level within 0.5 eV of the gap. At 600 and 900 K it is still rising at one of those limits."]}, "run_times": {"this_property": ["r²SCAN single point, 2 runs (24 atoms): 7 s (48 k-points) and 18 s (192 k-points) on 4 vCPUs (AMD EPYC).", "r²SCAN single point with band energies (24 atoms, 48 k-points, bands at 71 k-points): 11 s on 16 vCPUs (AMD EPYC).", "r²SCAN single point with band energies (24 atoms, 48 k-points, bands at 22 k-points): 9 s on 4 vCPUs (AMD EPYC).", "r²SCAN+SOC single point with band energies, 4 runs (24 atoms, 48 k-points): from 11 s (bands at 12 k-points) to 36 s (bands at 42 k-points) on 16 vCPUs, summing to 88 s.", "Gaussian-process model of a hybrid's correction to the bands, 3 runs: 1 s each on 4 vCPUs (AMD EPYC), summing to 3 s.", "HSE06+SOC single point with band energies, 2 runs (24 atoms, 36 k-points, light settings): 2.9 min (bands at 16 k-points) and 3.6 min (bands at 20 k-points) on 16 vCPUs (Intel Xeon).", "BoltzTraP2, band interpolation and Boltzmann transport (24 atoms, 3 bands, 116 irreducible k-points): 3 s on 4 vCPUs (AMD EPYC).", "BoltzTraP2, band interpolation and search for valleys (24 atoms, 3 bands, 116 irreducible k-points): 2 s on 4 vCPUs (AMD EPYC).", "Together these used 2.2 vCPU-hours."]}}